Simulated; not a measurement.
{"formula": "Pb5ZrTi4O15", "space_group": "Cmm2", "property": "electronic permittivity and Born charges", "method": {"name": "HSE06 perturbation theory, with the ions held, on the structure from r²SCAN", "program": "dft", "known_error": "In our tests of HSE06 on 19 crystals without moments, the electronic permittivity was typically 2% from the measured one, and at worst 35% too low."}, "notes": ["Those differ slightly, which adds to the error of any difference between the runs, and can by itself fail a check.", "The indices and the reflectance, at normal incidence, hold well below the gap and above the vibrations, and the polarisability is by Clausius and Mossotti's relation. A single permittivity is a mean over directions, and the single index and the reflectance follow from the mean electronic permittivity. The principal indices are listed lowest first, and the birefringence is their spread.", "Tensors have x along a and y in the plane of a and b, and a Born tensor is that of the atom at its site's listed position, with a row for each direction of the field. An element's sites are numbered in the structure's order.", "The structure's stability wasn't tested in HSE06.", "The values leave out spin–orbit coupling.", "The remaining notes are on the crystal's structure and ground state.", "The gap in r²SCAN is typically 20 to 30% too narrow, by our tests."], "caution": "Some of these results are doubtful; see the notes after them.", "values": {"electronic_permittivity": 5.51, "refractive_index": 2.35, "principal_refractive_indices": [2.319, 2.36, 2.362], "birefringence": 0.044, "reflectance_below_the_gap": 0.162, "electronic_polarisability_Å3_per_formula_unit": 48.0, "electronic_permittivity_tensor": [[5.58, 0, 0], [0, 5.57, 0], [0, 0, 5.38]], "born_charges_e": [{"site": "Pb1", "mean": 3.53, "tensor": [[3.81, 0, 0], [0, 3.71, 0], [0, 0, 3.06]]}, {"site": "Pb2", "mean": 3.52, "tensor": [[3.61, 0, 0], [0, 3.65, 0.02], [0, 0.04, 3.31]]}, {"site": "Pb3", "mean": 3.53, "tensor": [[3.69, 0, 0], [0, 3.7, -0.02], [0, 0.15, 3.2]]}, {"site": "Zr", "mean": 5.7, "tensor": [[5.62, 0, 0], [0, 5.82, 0], [0, 0, 5.66]]}, {"site": "Ti1", "mean": 5.26, "tensor": [[5.36, 0, 0], [0, 5.42, 0.17], [0, 0.12, 5.01]]}, {"site": "Ti2", "mean": 5.33, "tensor": [[5.55, 0, 0], [0, 5.4, 0.04], [0, -0.02, 5.03]]}, {"site": "O1", "mean": -3.0, "tensor": [[-2.52, 0, 0], [0, -2.35, 0], [0, 0, -4.14]]}, {"site": "O2", "mean": -3.09, "tensor": [[-3.64, 1.01, 0], [1.0, -3.53, 0], [0, 0, -2.1]]}, {"site": "O3", "mean": -2.67, "tensor": [[-1.95, 0, 0], [0, -1.94, -0.19], [0, -0.11, -4.12]]}, {"site": "O4", "mean": -2.69, "tensor": [[-1.93, 0, 0], [0, -2.0, -0.07], [0, -0.06, -4.14]]}, {"site": "O5", "mean": -3.08, "tensor": [[-3.48, 0.93, 0.06], [0.95, -3.65, -0.1], [0.1, -0.1, -2.13]]}, {"site": "O6", "mean": -3.07, "tensor": [[-3.6, -0.93, 0], [-0.93, -3.49, 0.03], [0.01, 0.02, -2.11]]}]}, "measured": ["Measured on PbZr0.2Ti0.8O3 (alloy, P4mm): refractive index 2.607 (film, at 633 nm, prism coupling)."], "structure": {"cell": {"a": 5.526, "b": 27.645, "c": 4.381}, "sites": [["Pb", "2a", 0, 0, 0], ["Pb", "4e", 0, 0.2004, -0.0056], ["Pb", "4e", 0, 0.3974, 0.9962], ["Zr", "2b", 0, 0.5, 0.4433], ["Ti", "4e", 0, 0.1025, 0.4478], ["Ti", "4e", 0, 0.2991, 0.4461], ["O", "2b", 0, 0.5, 0.8924], ["O", "4c", 0.25, 0.25, 0.3507], ["O", "4e", 0, 0.103, 0.8459], ["O", "4e", 0, 0.2997, 0.8443], ["O", "8f", 0.2403, 0.0529, 0.3517], ["O", "8f", 0.2484, 0.3485, 0.3477]], "relaxed_in": "r²SCAN", "starting_structure": "a calculated one from the Materials Project"}, "ground_state": {"method": "r²SCAN", "program": "dft", "energy_above_hull_meV_per_atom": 10, "magnetic_order": "none"}, "notes_on_the_results": {"notes": ["The field's k-mesh was a little too coarse. So HSE06's response is corrected by two thirds of the change that r²SCAN shows from that mesh to a converged one, since HSE06's electronic permittivity changed by about that share in our tests. Uncorrected, the mean electronic permittivity is 5.44."]}, "run_times": {"this_property": ["HSE06 single point (25 atoms, 12 k-points): 27 s on 16 vCPUs (AMD EPYC).", "HSE06 DFPT permittivity and Born charges with their ground state (25 atoms, 12 k-points): 12 min on 16 vCPUs (AMD EPYC).", "r²SCAN DFPT permittivity and Born charges with their ground state (25 atoms, 12 k-points): 76 s on 16 vCPUs (AMD EPYC).", "r²SCAN DFPT permittivity and Born charges with their ground state (25 atoms, 30 k-points, further k-points of its own for the field's response): 47 s on 16 vCPUs (AMD EPYC).", "Together these used 3.8 vCPU-hours."]}}